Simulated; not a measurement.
{"formula": "SrF2", "space_group": "Fm-3m", "property": "relaxed structure and ground state", "method": {"name": "optB86b-vdW", "program": "VASP 6.6.1", "in_general": "The crystal is relaxed with density functional theory in VASP, a plane-wave PAW code, using optB86b-vdW, a nonlocal van der Waals functional, with spin. DFT starts from a learned potential's guess (PET-MAD or PET-OMat) where that lies near the starting structure, and from the starting structure too where the guess goes far. A few collinear magnetic orders are tried wherever a moment survives, and the relaxation keeps the starting symmetry unless such an order lowers it. All this is at 0 K, for perfectly ordered crystals, without zero-point energy, spin–orbit coupling or a Hubbard U. VASP gives the energies, forces and stresses, and our own optimiser moves the atoms and the cell, with the stress corrected for the finite cutoff."}, "values": {"volume_Å3_per_atom": 16.27, "density_g_per_cm3": 4.27, "formation_energy_eV_per_atom": -4.104, "band_gap_eV": 6.85, "least_direct_gap_eV": 6.95, "magnetic_order": "none"}, "structure": {"cell": {"a": 5.801}, "sites": [["Sr", "4a", 0, 0, 0], ["F", "8c", 0.25, 0.25, 0.25]], "relaxed_in": "optB86b-vdW", "starting_structure": "a measured one from the Crystallography Open Database", "before_relaxation": {"space_group": "Fm-3m", "cell": {"a": 5.8}, "sites": [["Sr", "4a", 0, 0, 0], ["F", "8c", 0.25, 0.25, 0.25]]}}, "measured": ["Measured at an unlisted temperature: a = 5.800 Å (Wyckoff, Crystal Structures, volume 1, 1963; COD 9009043). The relaxed volume is 0.1% larger."], "notes_on_the_results": {"notes": ["Relaxed SrF₂: space group Fm-3m, 3 atoms in the primitive cell, 16.27 Å³ per atom, 4.27 g/cm³", "Neighbours: Sr has 8 F at 2.51 Å [SrF₈ cube]. F has 4 Sr at 2.51 Å.", "Formation energy: −4.104 eV per atom, from fcc Sr (space group Fm-3m) and F₂ molecules.", "Magnetism: no moments survive from a start with parallel spins.", "Band gap (optB86b-vdW): 6.85 eV, indirect, from X to Γ. The least direct gap is 6.95 eV, at Γ."]}, "run_times": {"this_calculation": ["VASP, optB86b-vdW single point, 2 runs (3 atoms): 12 s (5×5×5 k-mesh, spin-polarised, light settings) and 16 s (432 k-points) on 16 vCPUs.", "The learned potential PET-OMat, finite-difference Hessian to precondition DFT's relaxation (3 atoms): 12 s on 4 vCPUs (AMD EPYC).", "VASP, optB86b-vdW relaxation (3 atoms, 5×5×5 k-mesh, 3 steps): 23 s on 16 vCPUs (AMD EPYC).", "VASP, optB86b-vdW single point with band energies (3 atoms, 6×6×6 k-mesh, bands at 51 k-points): 20 s on 16 vCPUs (Intel Xeon).", "Together these used 20 vCPU-minutes."]}}